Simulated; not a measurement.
{"material": "amorphous Ba₀.₆Si₀.₄O₁.₂N₀.₁₃ on GaSb", "family": "amorphous insulators on silicon, germanium and other cubic channels", "design": {"channel": "GaSb", "host": "Ba", "guest": "Si", "share": 0.4, "nitrogen": 0.1}, "what": "one periodic stack of amorphous Ba₀.₆Si₀.₄O₁.₂N₀.₁₃ and GaSb(001), with two interfaces", "formula": "Ba39Ga48N10O88Sb40Si26", "method": "A stack is periodic, with two abrupt interfaces on GaSb(001), and has no native oxide, interlayer, hydrogen or fixed charge. Both of the channel's faces end in Ga. The insulator has just enough extra anions to take the electrons of the faces' cut bonds. The insulator was melted and quenched between the faces by the learned potential PET-MAD, with every mass set to 25 u, under restraints that keep the channel whole, its back bonds free of anions, the anions apart and the film unpolarised. Then r²SCAN relaxed it for up to about eight steps at one k-point, with the channel's inner planes held, and lined up the two sides by the potentials at their atoms. The insulator's edges are medians over 6 cells of the glass alone, which PET-MAD quenched and r²SCAN relaxed. They are from PBE0 with 1/ε∞ of exact exchange, in one snapshot of PET-MAD's zero-point and 300 K vibrations. The channel's edges are HSE06's at r²SCAN's lattice, with the valence edge raised as spin–orbit coupling raises r²SCAN's. The code is our DFT code, but for the channel's lattice and spin–orbit shift and the glass's ε∞, which are VASP's.", "check_against_measurements": {"summary": "This method failed its check, against internal photoemission from one group on 12 channels and photoemission from seven groups on silicon. Between channels, a change in the insulator's conduction edge over the channel's valence edge was 0.68 eV off (root mean square), where 0.5 was allowed and predicting no change gives 0.70. A change of insulator was 0.69 eV off for electrons, against 0.64, and 0.87 for holes, against 0.92. Without silica, both were about twice as far off as predicting no change. Against internal photoemission, the conduction edges of insulators other than silica lay 0.5 eV too low on silicon, on average, and 0.5 eV too high on germanium. Barriers for holes were 0.7 eV too high on average, and Al₂O₃'s and HfO₂'s on silicon 0.9 to 2.3 eV too high. Nine of the alloy channels weren't compared, SiGe among them. The channel's gap, which the barrier for electrons subtracts, is unchecked, as are the density, the permittivity and the bonds.", "properties": {}}, "caveats": ["The potential feels no long-range field, and it sets where the ions near the interface end up, and so the interface's dipole. Melting eight pairs again in r²SCAN moved their mean barriers by up to 0.7 eV, and the standard errors leave that out.", "A stack has a gap if r²SCAN gives it over 0.3 eV at its one k-point. The others are averaged in, and the mean is unsound if they are the majority.", "By our own rule, a cell is partly crystallised if its cations' strongest Bragg peak is over half a perfect crystal's. Glassy ones have 0.15 to 0.4 of it, and some lie between.", "The hybrid's gaps of these glasses can miss those of real films by about 2 eV either way. Silica's is 9.9 eV against a measured 8.9 (Afanas'ev and Stesmans, 2000)."], "this_stack": {"electron_barrier_ev": 2.132, "hole_barrier_ev": 2.534, "r2scan_gap_at_one_k_point_ev": 0.909}, "mean_of_all_stacks": {"electron_barrier_ev": 2.259, "hole_barrier_ev": 2.406, "percent_with_a_gap": 60.0}, "partly_crystallised": false, "strongest_bragg_peak_of_the_cations": 0.171, "mean_atom_of_the_channel_faces": {"bonds_to_insulator_anions": 2.0, "bonds_to_insulator_cations": 0.062, "bonds_along_the_face": 0.0, "share_with_under_four_bonds": 0.0}, "largest_force_left_ev_angstrom": 0.113, "quench_ps": 14.1, "structure_from_learned_potential": {"lattice_angstrom": [[12.272, 0.0, 0.0], [0.0, 12.272, 0.0], [0.0, 0.0, 37.944]], "sites_fractional": [["Ga", 0.0198, 0.0231, 0.4005], ["Ga", 0.2452, 0.2039, 0.4088], ["Ga", 0.0675, 0.4976, 0.4187], ["Ga", 0.2974, 0.8266, 0.3998], ["Ga", 0.5013, 0.009, 0.3995], ["Ga", 0.7007, 0.1909, 0.4079], ["Ga", 0.5047, 0.5081, 0.397], ["Ga", 0.7115, 0.7252, 0.4105], ["Sb", 0.1401, 0.3638, 0.369], ["Sb", 0.3751, 0.1265, 0.3593], ["Sb", 0.1267, 0.8821, 0.361], ["Sb", 0.3671, 0.6391, 0.3645], ["Sb", 0.6313, 0.3661, 0.3654], ["Sb", 0.8674, 0.1288, 0.3642], ["Sb", 0.6232, 0.8659, 0.3643], ["Sb", 0.8815, 0.6154, 0.3745], ["Ga", 0.998, 0.2528, 0.3253], ["Ga", 0.2507, 0.0026, 0.3209], ["Ga", 0.9952, 0.7438, 0.3258], ["Ga", 0.2485, 0.5002, 0.3249], ["Ga", 0.5011, 0.2545, 0.3225], ["Ga", 0.7505, 0.9957, 0.3244], ["Ga", 0.4999, 0.748, 0.3226], ["Ga", 0.7562, 0.5013, 0.3261], ["Sb", 0.125, 0.125, 0.283], ["Sb", 0.375, 0.375, 0.283], ["Sb", 0.125, 0.625, 0.283], ["Sb", 0.375, 0.875, 0.283], ["Sb", 0.625, 0.125, 0.283], ["Sb", 0.875, 0.375, 0.283], ["Sb", 0.625, 0.625, 0.283], ["Sb", 0.875, 0.875, 0.283], ["Ga", 0.0, 0.0, 0.2426], ["Ga", 0.25, 0.25, 0.2426], ["Ga", 0.0, 0.5, 0.2426], ["Ga", 0.25, 0.75, 0.2426], ["Ga", 0.5, 0.0, 0.2426], ["Ga", 0.75, 0.25, 0.2426], ["Ga", 0.5, 0.5, 0.2426], ["Ga", 0.75, 0.75, 0.2426], ["Sb", 0.125, 0.375, 0.2021], ["Sb", 0.375, 0.125, 0.2021], ["Sb", 0.125, 0.875, 0.2021], ["Sb", 0.375, 0.625, 0.2021], ["Sb", 0.625, 0.375, 0.2021], ["Sb", 0.875, 0.125, 0.2021], ["Sb", 0.625, 0.875, 0.2021], ["Sb", 0.875, 0.625, 0.2021], ["Ga", 0.0, 0.25, 0.1617], ["Ga", 0.25, 0.0, 0.1617], ["Ga", 0.0, 0.75, 0.1617], ["Ga", 0.25, 0.5, 0.1617], ["Ga", 0.5, 0.25, 0.1617], ["Ga", 0.75, 0.0, 0.1617], ["Ga", 0.5, 0.75, 0.1617], ["Ga", 0.75, 0.5, 0.1617], ["Sb", 0.125, 0.125, 0.1213], ["Sb", 0.375, 0.375, 0.1213], ["Sb", 0.125, 0.625, 0.1213], ["Sb", 0.375, 0.875, 0.1213], ["Sb", 0.625, 0.125, 0.1213], ["Sb", 0.875, 0.375, 0.1213], ["Sb", 0.625, 0.625, 0.1213], ["Sb", 0.875, 0.875, 0.1213], ["Ga", 0.9988, 0.0068, 0.0788], ["Ga", 0.2511, 0.2474, 0.0816], ["Ga", 0.9998, 0.5003, 0.0815], ["Ga", 0.254, 0.747, 0.0802], ["Ga", 0.4959, 0.0074, 0.0788], ["Ga", 0.7527, 0.245, 0.0781], ["Ga", 0.5066, 0.5027, 0.0767], ["Ga", 0.7378, 0.7583, 0.0818], ["Sb", 0.1301, 0.3762, 0.0431], ["Sb", 0.3671, 0.1337, 0.0359], ["Sb", 0.1301, 0.8749, 0.0409], ["Sb", 0.3771, 0.6357, 0.0346], ["Sb", 0.641, 0.3793, 0.0347], ["Sb", 0.8945, 0.1443, 0.0349], ["Sb", 0.6262, 0.8885, 0.038], ["Sb", 0.8546, 0.6156, 0.0453], ["Ga", 0.0162, 0.3073, 0.9881], ["Ga", 0.2478, 0.9902, 0.9945], ["Ga", 0.9779, 0.7508, 0.0128], ["Ga", 0.2632, 0.4801, 0.0005], ["Ga", 0.4801, 0.2875, 0.9979], ["Ga", 0.8061, 0.9793, 0.0019], ["Ga", 0.4573, 0.8075, 0.9966], ["Ga", 0.8061, 0.477, 0.9901], ["O", 0.4696, 0.1121, 0.6455], ["O", 0.7132, 0.1857, 0.7789], ["O", 0.9911, 0.3532, 0.6456], ["N", 0.9373, 0.8124, 0.6559], ["O", 0.925, 0.5998, 0.4908], ["O", 0.5955, 0.7078, 0.6678], ["Si", 0.8665, 0.8314, 0.6941], ["O", 0.0763, 0.1039, 0.5149], ["O", 0.2164, 0.0022, 0.7297], ["O", 0.309, 0.2179, 0.4521], ["O", 0.9243, 0.4038, 0.5223], ["Ba", 0.2381, 0.6042, 0.9011], ["Ba", 0.7716, 0.3659, 0.6464], ["O", 0.2771, 0.4034, 0.8893], ["O", 0.1254, 0.1168, 0.4202], ["Ba", 0.6729, 0.8751, 0.8527], ["Ba", 0.9667, 0.7956, 0.7844], ["Ba", 0.2885, 0.3893, 0.4939], ["Ba", 0.6047, 0.7714, 0.7406], ["Ba", 0.7346, 0.6767, 0.5173], ["Si", 0.5932, 0.5763, 0.6672], ["O", 0.7125, 0.538, 0.6884], ["Ba", 0.9614, 0.1987, 0.4634], ["Si", 0.0698, 0.1126, 0.9327], ["O", 0.5829, 0.6205, 0.428], ["Si", 0.6402, 0.8562, 0.5659], ["O", 0.3787, 0.6574, 0.4614], ["Ba", 0.7456, 0.7385, 0.9596], ["O", 0.8208, 0.3237, 0.5764], ["Ba", 0.0377, 0.8556, 0.9342], ["Ba", 0.1271, 0.463, 0.6955], ["O", 0.5617, 0.3328, 0.8803], ["Si", 0.119, 0.3328, 0.7904], ["O", 0.1353, 0.1309, 0.8945], ["O", 0.8978, 0.861, 0.9902], ["O", 0.3739, 0.3951, 0.98], ["O", 0.5775, 0.2569, 0.6059], ["Ba", 0.3751, 0.2518, 0.7247], ["O", 0.184, 0.3709, 0.8286], ["O", 0.2195, 0.8238, 0.7679], ["Si", 0.8161, 0.4284, 0.5502], ["N", 0.7074, 0.5863, 0.7586], ["O", 0.3924, 0.3214, 0.8354], ["O", 0.7453, 0.9969, 0.9573], ["O", 0.5552, 0.1861, 0.8277], ["O", 0.1834, 0.5723, 0.4409], ["O", 0.0493, 0.1504, 0.6332], ["Si", 0.4687, 0.9815, 0.7761], ["Si", 0.3837, 0.5641, 0.7117], ["O", 0.9862, 0.9002, 0.5189], ["O", 0.4049, 0.9589, 0.5179], ["N", 0.6232, 0.8687, 0.5199], ["O", 0.7709, 0.7608, 0.452], ["Ba", 0.8142, 0.5634, 0.8854], ["Si", 0.2858, 0.9297, 0.7563], ["O", 0.7107, 0.4297, 0.5239], ["O", 0.8617, 0.0836, 0.5105], ["N", 0.9113, 0.5838, 0.7961], ["O", 0.5171, 0.0999, 0.7635], ["Ba", 0.5638, 0.9178, 0.6457], ["O", 0.7559, 0.91, 0.6903], ["O", 0.7611, 0.8709, 0.5837], ["O", 0.7127, 0.5446, 0.8271], ["O", 0.8984, 0.5137, 0.7261], ["O", 0.5765, 0.0929, 0.5177], ["O", 0.6325, 0.6868, 0.9019], ["O", 0.0151, 0.4286, 0.4608], ["O", 0.5417, 0.7837, 0.9563], ["O", 0.7554, 0.2643, 0.4467], ["Ba", 0.7578, 0.4585, 0.4569], ["O", 0.2811, 0.6323, 0.6955], ["Si", 0.994, 0.4931, 0.4989], ["Ba", 0.5292, 0.0202, 0.9352], ["O", 0.2183, 0.789, 0.4411], ["Si", 0.0336, 0.5435, 0.9569], ["Ba", 0.7683, 0.6823, 0.6218], ["O", 0.0251, 0.5518, 0.9138], ["O", 0.4389, 0.6279, 0.7453], ["O", 0.3294, 0.5321, 0.8349], ["O", 0.1672, 0.5226, 0.9636], ["O", 0.0221, 0.2542, 0.8057], ["O", 0.4201, 0.3047, 0.5331], ["Ba", 0.5249, 0.239, 0.4743], ["Si", 0.1883, 0.6101, 0.5356], ["O", 0.8165, 0.7133, 0.7117], ["O", 0.4657, 0.4655, 0.4456], ["O", 0.2068, 0.2508, 0.7716], ["Si", 0.2993, 0.411, 0.8472], ["Ba", 0.8853, 0.0174, 0.6373], ["O", 0.6178, 0.5211, 0.6294], ["O", 0.9445, 0.8866, 0.7254], ["Si", 0.775, 0.6179, 0.7972], ["Ba", 0.1304, 0.7921, 0.6981], ["O", 0.5567, 0.9104, 0.7953], ["Si", 0.022, 0.2371, 0.6644], ["Ba", 0.7284, 0.1258, 0.5654], ["Ba", 0.7358, 0.9729, 0.4676], ["O", 0.521, 0.2335, 0.9552], ["N", 0.0753, 0.4395, 0.7664], ["N", 0.9498, 0.4433, 0.9748], ["Ba", 0.5333, 0.445, 0.5687], ["N", 0.5451, 0.9579, 0.5761], ["Ba", 0.9887, 0.7906, 0.4613], ["Si", 0.5852, 0.2, 0.7857], ["Si", 0.519, 0.7456, 0.9142], ["O", 0.1095, 0.5078, 0.5203], ["O", 0.6105, 0.2519, 0.678], ["N", 0.949, 0.0476, 0.9274], ["O", 0.3289, 0.451, 0.7264], ["Ba", 0.299, 0.2397, 0.9353], ["O", 0.3073, 0.558, 0.541], ["O", 0.1221, 0.2534, 0.6922], ["O", 0.5339, 0.3078, 0.769], ["Ba", 0.5279, 0.4759, 0.9315], ["Si", 0.5325, 0.9729, 0.5297], ["Ba", 0.0224, 0.2543, 0.5781], ["Ba", 0.4163, 0.1453, 0.5774], ["Ba", 0.4219, 0.7439, 0.5368], ["Ba", 0.5291, 0.4959, 0.7945], ["O", 0.4825, 0.5281, 0.6845], ["Ba", 0.7308, 0.1176, 0.714], ["O", 0.9149, 0.1869, 0.6865], ["O", 0.7397, 0.0508, 0.8928], ["O", 0.9559, 0.0435, 0.5712], ["N", 0.5973, 0.0944, 0.4251], ["O", 0.1601, 0.0279, 0.955], ["O", 0.4163, 0.9153, 0.7411], ["O", 0.8271, 0.5448, 0.5697], ["O", 0.3668, 0.9136, 0.9771], ["Si", 0.581, 0.1835, 0.6426], ["Si", 0.8245, 0.9929, 0.9204], ["O", 0.2007, 0.6915, 0.4997], ["Si", 0.2456, 0.6734, 0.4595], ["O", 0.6029, 0.7308, 0.5759], ["Si", 0.7842, 0.586, 0.7223], ["Si", 0.9716, 0.0298, 0.5283], ["Si", 0.4949, 0.5882, 0.4609], ["O", 0.0049, 0.6698, 0.9703], ["Si", 0.4858, 0.2502, 0.8589], ["Ba", 0.2429, 0.1362, 0.8369], ["O", 0.7686, 0.7501, 0.8054], ["Ba", 0.0564, 0.1271, 0.7403], ["O", 0.5469, 0.5952, 0.4989], ["O", 0.5016, 0.857, 0.8924], ["O", 0.7268, 0.5168, 0.9516], ["O", 0.3408, 0.9992, 0.7915], ["Si", 0.9846, 0.5422, 0.7611], ["Ba", 0.9989, 0.8183, 0.582], ["Ba", 0.8291, 0.35, 0.8082], ["O", 0.8438, 0.3624, 0.8741], ["O", 0.422, 0.6563, 0.9157], ["O", 0.0566, 0.6454, 0.7446], ["O", 0.9458, 0.9817, 0.4395], ["Ba", 0.2452, 0.6132, 0.7765], ["O", 0.3866, 0.9282, 0.4199], ["O", 0.8391, 0.8627, 0.9097], ["Ba", 0.7337, 0.251, 0.9146], ["N", 0.0733, 0.2396, 0.9501], ["Ba", 0.0402, 0.3378, 0.8867], ["Ba", 0.248, 0.0157, 0.4757], ["O", 0.6866, 0.0983, 0.6378], ["O", 0.1364, 0.6824, 0.5654], ["O", 0.4156, 0.1615, 0.8807]]}, "structure_after_r2scan": {"lattice_angstrom": [[12.272, 0.0, 0.0], [0.0, 12.272, 0.0], [0.0, 0.0, 37.944]], "sites_fractional": [["Ga", 0.0195, 0.0216, 0.4004], ["Ga", 0.2427, 0.2033, 0.4084], ["Ga", 0.0596, 0.5009, 0.4175], ["Ga", 0.2998, 0.825, 0.4009], ["Ga", 0.5032, 0.0057, 0.3997], ["Ga", 0.7027, 0.1901, 0.4073], ["Ga", 0.5082, 0.5074, 0.3967], ["Ga", 0.7225, 0.7252, 0.4099], ["Sb", 0.1399, 0.3658, 0.3697], ["Sb", 0.3756, 0.1242, 0.3598], ["Sb", 0.1297, 0.8811, 0.3617], ["Sb", 0.3694, 0.6385, 0.3653], ["Sb", 0.6309, 0.3647, 0.365], ["Sb", 0.8688, 0.1272, 0.3638], ["Sb", 0.6259, 0.8629, 0.3646], ["Sb", 0.8845, 0.6131, 0.374], ["Ga", 0.9994, 0.2542, 0.3254], ["Ga", 0.2508, 0.0028, 0.3208], ["Ga", 0.9972, 0.7452, 0.3258], ["Ga", 0.249, 0.5007, 0.3252], ["Ga", 0.4993, 0.2532, 0.3224], ["Ga", 0.7503, 0.995, 0.3242], ["Ga", 0.5004, 0.7474, 0.3227], ["Ga", 0.7557, 0.4997, 0.3257], ["Sb", 0.125, 0.125, 0.283], ["Sb", 0.375, 0.375, 0.283], ["Sb", 0.125, 0.625, 0.283], ["Sb", 0.375, 0.875, 0.283], ["Sb", 0.625, 0.125, 0.283], ["Sb", 0.875, 0.375, 0.283], ["Sb", 0.625, 0.625, 0.283], ["Sb", 0.875, 0.875, 0.283], ["Ga", 0.0, 0.0, 0.2426], ["Ga", 0.25, 0.25, 0.2426], ["Ga", 0.0, 0.5, 0.2426], ["Ga", 0.25, 0.75, 0.2426], ["Ga", 0.5, 0.0, 0.2426], ["Ga", 0.75, 0.25, 0.2426], ["Ga", 0.5, 0.5, 0.2426], ["Ga", 0.75, 0.75, 0.2426], ["Sb", 0.125, 0.375, 0.2021], ["Sb", 0.375, 0.125, 0.2021], ["Sb", 0.125, 0.875, 0.2021], ["Sb", 0.375, 0.625, 0.2021], ["Sb", 0.625, 0.375, 0.2021], ["Sb", 0.875, 0.125, 0.2021], ["Sb", 0.625, 0.875, 0.2021], ["Sb", 0.875, 0.625, 0.2021], ["Ga", 0.0, 0.25, 0.1617], ["Ga", 0.25, 0.0, 0.1617], ["Ga", 0.0, 0.75, 0.1617], ["Ga", 0.25, 0.5, 0.1617], ["Ga", 0.5, 0.25, 0.1617], ["Ga", 0.75, 0.0, 0.1617], ["Ga", 0.5, 0.75, 0.1617], ["Ga", 0.75, 0.5, 0.1617], ["Sb", 0.125, 0.125, 0.1213], ["Sb", 0.375, 0.375, 0.1213], ["Sb", 0.125, 0.625, 0.1213], ["Sb", 0.375, 0.875, 0.1213], ["Sb", 0.625, 0.125, 0.1213], ["Sb", 0.875, 0.375, 0.1213], ["Sb", 0.625, 0.625, 0.1213], ["Sb", 0.875, 0.875, 0.1213], ["Ga", 0.9983, 0.007, 0.079], ["Ga", 0.2505, 0.2478, 0.0818], ["Ga", 0.0002, 0.4992, 0.082], ["Ga", 0.2538, 0.7466, 0.0807], ["Ga", 0.4955, 0.0077, 0.0792], ["Ga", 0.752, 0.2449, 0.0783], ["Ga", 0.5062, 0.5034, 0.0769], ["Ga", 0.7373, 0.7576, 0.0818], ["Sb", 0.127, 0.3735, 0.0434], ["Sb", 0.3644, 0.1308, 0.0365], ["Sb", 0.1271, 0.8722, 0.0418], ["Sb", 0.3752, 0.6339, 0.0351], ["Sb", 0.6384, 0.3776, 0.0353], ["Sb", 0.8924, 0.1429, 0.0346], ["Sb", 0.6249, 0.8878, 0.0384], ["Sb", 0.8524, 0.6114, 0.0462], ["Ga", 0.0123, 0.3031, 0.9886], ["Ga", 0.2442, 0.9872, 0.9956], ["Ga", 0.9757, 0.7468, 0.0143], ["Ga", 0.2618, 0.4775, 0.0013], ["Ga", 0.4774, 0.2828, 0.9989], ["Ga", 0.8033, 0.9754, 0.0021], ["Ga", 0.4563, 0.8058, 0.9982], ["Ga", 0.8032, 0.4758, 0.991], ["O", 0.4738, 0.1094, 0.6448], ["O", 0.7003, 0.1831, 0.7767], ["O", 0.9924, 0.3475, 0.6463], ["N", 0.9293, 0.8046, 0.6564], ["O", 0.9287, 0.6052, 0.4937], ["O", 0.5868, 0.7041, 0.6675], ["Si", 0.8574, 0.8264, 0.6942], ["O", 0.0795, 0.1143, 0.5169], ["O", 0.205, 0.9904, 0.732], ["O", 0.3065, 0.2159, 0.4518], ["O", 0.9251, 0.4049, 0.5223], ["Ba", 0.2352, 0.6002, 0.9017], ["Ba", 0.7714, 0.368, 0.6438], ["O", 0.2666, 0.3971, 0.8893], ["O", 0.1245, 0.1152, 0.4205], ["Ba", 0.6624, 0.8637, 0.8538], ["Ba", 0.9514, 0.7854, 0.7828], ["Ba", 0.2901, 0.3903, 0.4911], ["Ba", 0.5927, 0.7643, 0.7398], ["Ba", 0.7326, 0.6731, 0.5164], ["Si", 0.5849, 0.5724, 0.6668], ["O", 0.7044, 0.5365, 0.688], ["Ba", 0.9623, 0.1985, 0.4631], ["Si", 0.0656, 0.1083, 0.9333], ["O", 0.5844, 0.6167, 0.4286], ["Si", 0.639, 0.853, 0.5643], ["O", 0.3761, 0.6463, 0.4605], ["Ba", 0.7427, 0.7363, 0.9603], ["O", 0.8262, 0.3191, 0.5759], ["Ba", 0.0357, 0.8511, 0.9366], ["Ba", 0.1182, 0.4608, 0.6941], ["O", 0.5594, 0.3242, 0.8802], ["Si", 0.1107, 0.3264, 0.7913], ["O", 0.1314, 0.1264, 0.8952], ["O", 0.8954, 0.8571, 0.9918], ["O", 0.3715, 0.3905, 0.9813], ["O", 0.5787, 0.2511, 0.6032], ["Ba", 0.3534, 0.2434, 0.7241], ["O", 0.1805, 0.3773, 0.8266], ["O", 0.2078, 0.8129, 0.7709], ["Si", 0.8171, 0.4247, 0.5502], ["N", 0.6981, 0.5805, 0.7587], ["O", 0.386, 0.3177, 0.8364], ["O", 0.7418, 0.9879, 0.9572], ["O", 0.5452, 0.1815, 0.8264], ["O", 0.1728, 0.5784, 0.4404], ["O", 0.0559, 0.1459, 0.6334], ["Si", 0.4585, 0.9708, 0.7774], ["Si", 0.3745, 0.5596, 0.7117], ["O", 0.0062, 0.9043, 0.5185], ["O", 0.4039, 0.9625, 0.5185], ["N", 0.6199, 0.8652, 0.5185], ["O", 0.7745, 0.761, 0.4522], ["Ba", 0.8063, 0.5568, 0.8858], ["Si", 0.2745, 0.9182, 0.7587], ["O", 0.7115, 0.4264, 0.5239], ["O", 0.8675, 0.0783, 0.5099], ["N", 0.9012, 0.571, 0.7959], ["O", 0.5062, 0.0879, 0.7636], ["Ba", 0.5646, 0.9152, 0.6443], ["O", 0.7463, 0.9033, 0.6898], ["O", 0.7634, 0.8614, 0.5803], ["O", 0.7042, 0.5296, 0.8271], ["O", 0.8877, 0.5068, 0.7256], ["O", 0.5804, 0.0907, 0.5163], ["O", 0.6273, 0.685, 0.9029], ["O", 0.0062, 0.4331, 0.4597], ["O", 0.5384, 0.7818, 0.9575], ["O", 0.7574, 0.2587, 0.447], ["Ba", 0.7572, 0.4514, 0.4569], ["O", 0.2741, 0.63, 0.6953], ["Si", 0.994, 0.4944, 0.4988], ["Ba", 0.5219, 0.0139, 0.936], ["O", 0.2228, 0.7909, 0.4432], ["Si", 0.031, 0.5398, 0.958], ["Ba", 0.7609, 0.679, 0.6212], ["O", 0.0212, 0.5485, 0.9149], ["O", 0.4283, 0.6205, 0.7461], ["O", 0.3285, 0.5303, 0.8371], ["O", 0.1645, 0.5178, 0.9645], ["O", 0.0175, 0.2504, 0.8099], ["O", 0.4138, 0.3003, 0.5327], ["Ba", 0.5208, 0.2325, 0.4727], ["Si", 0.1898, 0.6026, 0.5359], ["O", 0.8101, 0.7097, 0.7138], ["O", 0.4696, 0.4586, 0.4456], ["O", 0.1973, 0.2413, 0.7733], ["Si", 0.2938, 0.4086, 0.8476], ["Ba", 0.8895, 0.0114, 0.6366], ["O", 0.6096, 0.5175, 0.629], ["O", 0.9348, 0.8845, 0.7252], ["Si", 0.7654, 0.6059, 0.7977], ["Ba", 0.1217, 0.7879, 0.6987], ["O", 0.5468, 0.8998, 0.7965], ["Si", 0.0244, 0.2308, 0.6645], ["Ba", 0.7309, 0.1229, 0.5638], ["Ba", 0.7361, 0.9734, 0.4667], ["O", 0.5184, 0.23, 0.956], ["N", 0.0628, 0.4266, 0.7653], ["N", 0.9477, 0.4412, 0.9769], ["Ba", 0.5289, 0.4431, 0.5665], ["N", 0.5498, 0.9585, 0.575], ["Ba", 0.9921, 0.7907, 0.461], ["Si", 0.5718, 0.1925, 0.7839], ["Si", 0.5125, 0.7399, 0.916], ["O", 0.1128, 0.5013, 0.5189], ["O", 0.6187, 0.2517, 0.6746], ["N", 0.9449, 0.0426, 0.929], ["O", 0.3176, 0.4463, 0.7256], ["Ba", 0.2939, 0.2376, 0.936], ["O", 0.309, 0.552, 0.5422], ["O", 0.123, 0.2481, 0.6932], ["O", 0.5145, 0.2971, 0.7671], ["Ba", 0.5266, 0.4679, 0.9321], ["Si", 0.5331, 0.9725, 0.5289], ["Ba", 0.0305, 0.251, 0.5777], ["Ba", 0.4119, 0.1425, 0.5764], ["Ba", 0.4203, 0.7416, 0.5341], ["Ba", 0.5211, 0.4856, 0.7932], ["O", 0.475, 0.5246, 0.6849], ["Ba", 0.727, 0.1154, 0.7117], ["O", 0.9174, 0.1782, 0.686], ["O", 0.7373, 0.0412, 0.8925], ["O", 0.9583, 0.0412, 0.5713], ["N", 0.5997, 0.093, 0.4247], ["O", 0.1569, 0.0248, 0.9562], ["O", 0.404, 0.9027, 0.743], ["O", 0.8233, 0.5397, 0.5711], ["O", 0.3642, 0.9107, 0.979], ["Si", 0.5853, 0.1803, 0.6402], ["Si", 0.8222, 0.9851, 0.9204], ["O", 0.2048, 0.6855, 0.5006], ["Si", 0.2442, 0.6714, 0.4596], ["O", 0.5976, 0.7299, 0.5754], ["Si", 0.775, 0.5812, 0.7225], ["Si", 0.9791, 0.0314, 0.5286], ["Si", 0.4954, 0.5823, 0.4605], ["O", 0.0025, 0.6656, 0.9719], ["Si", 0.4807, 0.2445, 0.8587], ["Ba", 0.2391, 0.1323, 0.8377], ["O", 0.7604, 0.7368, 0.8079], ["Ba", 0.0479, 0.1213, 0.7409], ["O", 0.5442, 0.5914, 0.4991], ["O", 0.489, 0.8495, 0.8938], ["O", 0.724, 0.5158, 0.9526], ["O", 0.3315, 0.9879, 0.7937], ["Si", 0.9744, 0.5312, 0.7607], ["Ba", 0.9922, 0.8082, 0.5788], ["Ba", 0.8202, 0.3387, 0.8099], ["O", 0.8378, 0.356, 0.876], ["O", 0.4189, 0.6472, 0.9191], ["O", 0.0477, 0.635, 0.7449], ["O", 0.9474, 0.9809, 0.44], ["Ba", 0.2347, 0.6007, 0.7777], ["O", 0.3894, 0.9259, 0.421], ["O", 0.8403, 0.8551, 0.9102], ["Ba", 0.7294, 0.2403, 0.9159], ["N", 0.0693, 0.236, 0.9505], ["Ba", 0.0361, 0.3332, 0.8863], ["Ba", 0.2444, 0.0146, 0.4756], ["O", 0.69, 0.0937, 0.6358], ["O", 0.1338, 0.6711, 0.566], ["O", 0.4112, 0.1564, 0.8811]]}, "definitions": "The barrier for holes is the channel's valence edge less the insulator's, and that for electrons is the insulator's conduction edge less the channel's. By our own rule, the glass's valence edge passes over one filled level for every 20 anions, which in oxides usually puts it 0.2 to 0.7 eV under the highest, and with nitrogen can put it further. Its conduction edge passes over up to as many empty levels that are spread over fewer than ten atoms.", "run_times": ["r²SCAN and HSE06 on the channel's crystal in our DFT code (8 atoms): 64 s on 16 vCPUs (AMD EPYC).", "melt, quench and vibrations of the glass with PET-MAD, 6 runs (105 atoms): 956 to 3,351 s each on 4 vCPUs (AMD EPYC, Intel Xeon).", "r²SCAN relaxation of the glass in our DFT code, 6 runs (105 atoms): 312 to 780 s each on 16 vCPUs (Intel Xeon).", "levels of the glass in our DFT code, once with HSE06 and twice with dielectric-dependent PBE0, 6 runs (105 atoms): 253 to 724 s each on 16 vCPUs (AMD EPYC, Intel Xeon).", "melt and quench of the insulator on the channel with PET-MAD, 10 runs (251 atoms): 572 to 1,779 s each on 16 vCPUs (AMD EPYC, Intel Xeon).", "r²SCAN relaxation of the stack in our DFT code, 10 runs (251 atoms): 363 to 861 s each on 16 vCPUs (AMD EPYC, Intel Xeon)."]}